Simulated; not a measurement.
{"formula": "SrVHTeO6", "space_group": "P2_1/c", "property": "orbital make-up of the electronic states", "method": {"name": "r²SCAN, with Löwdin's projections of the states", "program": "our DFT code", "known_error": "In our tests on 61 crystals, our DFT code and VASP agreed within 0.05 eV on a centre and 1 point on a share nine times in ten, but another choice of orbitals often changes a share by 10 to 60% of itself, and typically moves a centre by 0.1 eV, or by 0.3 for an early metal's d and 0.7 for a metal's p."}, "notes": ["Our DFT code projects the states on free atoms' orbitals, made orthogonal by Löwdin's method, and our own script averages over energy, so counts and shares are approximate.", "A shell's centre is the mean energy of the middle 80% of its filled states, over all its element's atoms, and its marks are the means around their 10% and 90% points. Its count includes its share of the bonds, so a formally empty shell has one too.", "What a shell has below the lowest energy that is counted, as in the 2s bands of N, O and F, is left out, so its count can be short.", "Energies are from the valence-band top, and states are counted down to −12 eV, or −17 for Te 5s. A shell may have gaps between its marks, so its centre is a mean and needn't be a level. Weight in a distant band can pull a mark far out, and the centre too.", "The shares of the highest filled and the lowest empty state are means over any states that are degenerate with them. Those within 0.3 eV can differ, since a flatter band nearby can outweigh that state.", "The rest of the states lies in shells that aren't named, such as most elements' outer s, or in no orbital, as between the atoms. Most metals' empty p shells aren't projected on, so their neighbours' counts and shares take in part of that weight.", "The empty d shell of Sr is projected on for the shares, and not for the counts.", "The d shell of Sr is wide enough to take in part of the neighbours' states, so its weight in the filled states can be too high.", "These states are calculated without spin–orbit coupling, which would split Te 5p.", "The remaining notes are on the crystal's structure and ground state.", "In our tests on thirteen oxides of pentavalent V, the gap in r²SCAN was from 13% narrower than the measured one to 30% wider, and more often wider."], "values": {"filled_shells": {"V 3d": {"electrons_per_atom": 3.0, "centre_eV": -2.94, "lower_mark_eV": -4.3, "upper_mark_eV": -1.7}, "H 1s": {"electrons_per_atom": 0.3, "centre_eV": -6.02, "lower_mark_eV": -9.3, "upper_mark_eV": -2.9}, "Te 5s": {"electrons_per_atom": 1.4, "centre_eV": -7.74, "lower_mark_eV": -9.8, "upper_mark_eV": -0.4}, "Te 5p": {"electrons_per_atom": 1.9, "centre_eV": -3.9, "lower_mark_eV": -6.0, "upper_mark_eV": -0.7}, "O 2p": {"electrons_per_atom": 4.9, "centre_eV": -2.13, "lower_mark_eV": -4.8, "upper_mark_eV": -0.6}}, "shares_within_0.3_eV_of_the_valence_band_top_percent": {"O 2p": 75, "Te 5s": 10, "Te 5p": 10, "V 3d": 2, "Sr 4d": 1, "the rest": 3}, "shares_within_0.3_eV_of_the_conduction_band_bottom_percent": {"V 3d": 64, "O 2p": 22, "Te 5p": 8, "Sr 4d": 1, "the rest": 4}, "shares_of_the_highest_filled_state_percent": {"O 2p": 72, "Te 5p": 12, "Te 5s": 11, "V 3d": 1, "Sr 4d": 1, "the rest": 3}, "shares_of_the_lowest_empty_state_percent": {"V 3d": 63, "O 2p": 20, "Te 5p": 11, "Sr 4d": 2, "the rest": 4}}, "structure": {"cell": {"a": 7.011, "b": 6.848, "c": 12.049, "beta": 101.08}, "sites": [["Sr", "4e", 0.0958, 0.0201, 0.3377], ["V", "4e", 0.3429, 0.1605, 0.6407], ["H", "4e", 0.0844, 0.5409, 0.4075], ["Te", "4e", 0.3055, 0.6592, 0.5784], ["O", "4e", 0.0855, 0.6377, 0.641], ["O", "4e", 0.1648, 0.661, 0.4224], ["O", "4e", 0.2109, 0.1922, 0.7399], ["O", "4e", 0.22, 0.5178, 0.0516], ["O", "4e", 0.3487, 0.1239, 0.0591], ["O", "4e", 0.4371, 0.5751, 0.8024]], "relaxed_in": "r²SCAN", "starting_structure": "a calculated one from the Materials Cloud three-dimensional crystals database, as copied in the data set Massive Atomic Diversity"}, "ground_state": {"method": "r²SCAN", "program": "our DFT code", "energy_above_hull_meV_per_atom": 0, "magnetic_order": "none"}, "run_times": {"this_property": ["Our DFT code, r²SCAN single point with density of states, 2 runs (40 atoms, 48 k-points, 320-point k-mesh for the density of states): 1.8 to 1.9 min each on 16 vCPUs (AMD EPYC).", "Of these, the runs added for the analysis of the shells (methods run: r²SCAN) used 28 vCPU-minutes.", "Of these, the runs added for the analysis of the band edges (methods run: r²SCAN) used 31 vCPU-minutes.", "A calculation may also rest on runs that weren't added for it."]}}